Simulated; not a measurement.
{"formula": "NaTlP2O7", "space_group": "P-1", "property": "spin–orbit splittings at the band edges", "method": {"name": "r²SCAN with spin–orbit coupling", "program": "dft", "known_error": "In our tests on 11 semiconductors with no atom heavier than tellurium, r²SCAN's split-off energies were typically 5% under the measured ones (in Carrier and Wei, arXiv:cond-mat/0403409), while its gaps are usually too narrow, and its spin splittings have had only one test against measurement (Sakano et al., arXiv:1205.3005)."}, "notes": ["The bands, and so the gap, were made self-consistent with spin–orbit coupling, with no atom moved.", "The crystal has an inversion, which with time reversal keeps every level twofold, so no band's spins are split.", "Coordinates of k are in the reciprocal axes of the conventional cell.", "The remaining notes are on the crystal's structure and ground state.", "The gap in r²SCAN is typically 20 to 30% too narrow, by our tests."], "structure": {"cell": {"a": 6.643, "b": 6.653, "c": 6.928, "alpha": 65.78, "beta": 84.72, "gamma": 82.38}, "sites": [["Na", "2i", 0.12, 0.202, 0.3241], ["Tl", "2i", 0.3347, 0.3989, 0.7385], ["P", "2i", 0.1453, 0.7205, 0.2493], ["P", "2i", 0.3816, 0.8568, 0.8337], ["O", "2i", 0.0002, 0.5884, 0.1999], ["O", "2i", 0.0505, 0.8639, 0.3561], ["O", "2i", 0.2439, 0.8809, 0.028], ["O", "2i", 0.2723, 0.7311, 0.7429], ["O", "2i", 0.3262, 0.5525, 0.3677], ["O", "2i", 0.3971, 0.0955, 0.677], ["O", "2i", 0.4118, 0.2622, 0.08]], "relaxed_in": "r²SCAN", "starting_structure": "a guess, made by putting other elements into another crystal's structure, and relaxing or resizing it with learned potentials"}, "values": {"r²SCAN_gap_without_the_coupling_eV": 2.41, "r²SCAN_gap_with_the_coupling_eV": 2.42, "valence_top_at": "zone-boundary point k = (0.5, 0.5, 0)", "conduction_bottom_at": "Γ", "valence_spin_splitting_meV": 0, "valence_spin_splitting_coefficient_α_eV_Å": 0, "conduction_spin_splitting_meV": 0, "conduction_spin_splitting_coefficient_α_eV_Å": 0}, "ground_state": {"method": "r²SCAN", "program": "dft", "energy_above_hull_meV_per_atom": 0, "magnetic_order": "none"}, "notes_on_the_results": {"notes": ["Without the coupling, neither edge is a threefold level that lies clear of the other bands, so no split-off energy is given."]}, "run_times": {"this_property": ["r²SCAN+SOC single point with band energies (22 atoms, 36 k-points, with a search for the band edges over many further k-points): 21 s on 16 vCPUs (Intel Xeon)."]}}